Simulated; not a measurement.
{"formula": "BaBiSe3", "space_group": "C2/m", "property": "refractive index and optical absorption", "method": {"name": "r²SCAN+rVV10 by independent particles, moved to HSE06's gap, without excitons, local fields, phonons or spin–orbit coupling", "program": "dft", "known_error": "In our tests on 54 crystals with direct gaps over 1.2 eV, it missed the refractive index measured below the gap by 3% on average, while Abbe numbers were about a quarter too high, and absorption near the edge was often only half the measured."}, "notes": ["Local fields, which are strong in a molecule or a molecular ion, would lower the index most along its bonds, and can halve the birefringence. If p, d or f levels of Bi form a band edge, spin–orbit coupling mixes them, which can shrink the spread between polarisations.", "The onsets share the error of HSE06's gap. In our tests on 56 compounds of Tl, Pb or Bi, HSE06 without spin–orbit coupling missed the measured gap by 0.5 eV on average, and was usually too wide.", "Coordinates of k are in the reciprocal axes of the conventional cell.", "The remaining notes are on the crystal's structure and ground state.", "Without spin–orbit coupling, the gap in r²SCAN+rVV10 of a compound of Pb, Bi or Po can be far wider than the real one, as it is in PbTe and Bi₂Te₃.", "With spin–orbit coupling a gap in r²SCAN+rVV10 is usually too narrow, so it needn't be nearer the real one than the gap without."], "caution": "Some of these results are doubtful; see the notes after them.", "values": {"refractive_index_at_long_wavelengths": 3.2, "electronic_permittivity": 10.3, "refractive_index_at_589_nm": 3.4, "refractive_index_at_589_nm_by_polarisation": {"along b": 3.6, "at 34° from a": 3.65, "at 12° from c": 3.96}, "birefringence_at_long_wavelengths": 0.627, "birefringence_at_589_nm": 0.357, "abbe_number": null, "onset_of_direct_absorption_at_1_per_μm_eV": 1.46, "onset_above_band_gap_eV": 0.08, "onset_of_direct_absorption_at_10_per_μm_eV": 1.57, "direct_absorption_at_589_nm_per_μm": 31, "efficiency_of_an_ideal_solar_cell_0.5_μm_thick_by_direct_absorption_percent": 30.2}, "structure": {"cell": {"a": 15.384, "b": 5.85, "c": 8.028, "beta": 111.49}, "sites": [["Ba", "4i", 0.1132, 0, 0.3294], ["Bi", "4i", 0.3412, 0, 0.1103], ["Se", "4i", 0.1382, 0, 0.9246], ["Se", "4i", 0.3378, 0, 0.4386], ["Se", "4i", 0.4592, 0, 0.8389]], "relaxed_in": "r²SCAN+rVV10", "starting_structure": "a calculated one from the Alexandria database"}, "ground_state": {"method": "r²SCAN+rVV10", "program": "dft", "energy_above_hull_meV_per_atom": 112, "magnetic_order": "none"}, "notes_on_the_results": {"notes": ["Every transition is moved up by 0.21 eV, which makes the least direct gap 1.46 eV, as in HSE06. The band gap in HSE06 is 1.38 eV, and without phonons nothing is absorbed between the two.", "The transition across r²SCAN+rVV10's least direct gap, at a point near k = (0.04, 0.54, −0.31), is allowed: its Kane energy 2|p|²/m is 3.29 eV, as a mean over polarisations.", "Some polarisation reaches 1 per μm at 1.46 eV, and at 2.01 eV all of them do, a spread of 0.55 eV. The first polarisation lies along b and the last at 9° from a, 90° apart.", "Up to 8 eV, the mean ε₂, smoothed by 0.1 eV, has peaks of 9.0 at 2.1 eV and 13 at 3.3 eV.", "Light of 589 nm lies above the direct gap, so the index there is the real part of a complex one, which we haven't tested and which can change fast with the wavelength. The mean index doesn't rise from 656 nm to 486, where it is 3.95 and 3.59, so it has no Abbe number.", "Sunlight (AM1.5G) offers 33.6 mA/cm² above the band gap of 1.38 eV, of which a film 500 nm thick on a mirror, with no reflection at its front, absorbs 30.3 by direct transitions. With only the radiative loss of a perfect absorber with that gap, a film's efficiency would be 30.2%.", "Spin–orbit coupling, which is left out, narrows the least direct gap by 0.36 eV, and may move the onsets by as much. A solar cell's efficiency could be far from this one.", "The remaining notes are on the crystal's structure and ground state.", "The crystal lies 112 meV per atom above another structure of this formula, one from Alexandria in space group P2_12_12_1."]}, "run_times": {"this_property": ["HSE06 single point with band energies (10 atoms, 48 k-points, bands at 4 k-points): 46 s on 16 vCPUs (Intel Xeon).", "r²SCAN+rVV10 single point with independent-particle optics (10 atoms, 60 k-points, 141 bands, k·p interpolation between the k-points): 2.0 min on 4 vCPUs (Intel Xeon).", "r²SCAN+rVV10 single point with independent-particle optics (10 atoms, 60 k-points, 1 k-point for the optics, 27 empty bands): 70 s on 4 vCPUs (Intel Xeon).", "Together these used 25 vCPU-minutes."]}}